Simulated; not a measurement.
{"formula": "MnO(PO4)", "space_group": "C2/c", "property": "Bader charges", "method": {"name": "r²SCAN+U (U = 1.7 eV on Mn), with Bader's analysis of the density", "program": "our DFT code", "known_error": "In our tests on over 100 crystals, our DFT code's and VASP's mean charges of an element differed by 0.01 e in the median, and by about 0.3 e at most, in perchlorates, where our DFT code's match a calculation with all the electrons."}, "notes": ["Sites are numbered by element in the order of the structure's list, and are given only where an element's atoms differ by 0.05 e or more.", "A Bader charge is not an oxidation state: in a salt it's usually smaller, and in an alloy it also counts how the atoms share the space.", "Our own script averages the atoms' charges, and gives any maximum of the density on a bond between two like atoms of a non-metal or metalloid to those atoms.", "The remaining notes are on the crystal's structure and ground state.", "A non-collinear magnetic order, of which none was calculated, may be lower.", "In our tests on oxides, the gap in r²SCAN with a U missed measured ones by 0.5 eV on average, and was about as often too wide as too narrow.", "r²SCAN+U can choose the wrong magnetic order, or give one to a crystal that really has none."], "caution": "The crystal's structure or ground state is in some doubt; see the notes after the results.", "values": {"mean_charges_e": {"Mn": 2.12, "P": 3.89, "O": -1.2}, "charges_of_unlike_sites_e": {"O1": -0.53, "O2": -1.35, "O3": -1.4}, "mean_basin_volumes_Å3": {"Mn": 6.5, "P": 2.8, "O": 13.5}}, "structure": {"cell": {"a": 7.088, "b": 7.048, "c": 7.063, "beta": 119.26}, "sites": [["Mn", "4c", 0.25, 0.25, 0], ["P", "4e", 0, 0.1249, 0.25], ["O", "4e", 0, 0.6621, 0.25], ["O", "8f", 0.1052, 0.2627, 0.1598], ["O", "8f", 0.1717, 0.0041, 0.4333]], "relaxed_in": "r²SCAN+U (U = 1.7 eV on Mn)", "starting_structure": "a calculated one from the Open Quantum Materials Database"}, "ground_state": {"method": "r²SCAN+U", "program": "our DFT code", "energy_above_hull_meV_per_atom": 165, "magnetic_order": "antiferromagnetic"}, "notes_on_the_results": {"notes": ["The remaining notes are on the crystal's structure and ground state.", "In its magnetic order, a distortion shifts atoms by up to 0.01 Å, which is averaged out in the structure that is given."]}, "run_times": {"this_property": ["Our DFT code, r²SCAN+U single point with Bader charges (28 atoms, 144 k-points, spin-polarised): 2.0 min on 16 vCPUs (AMD EPYC)."]}}